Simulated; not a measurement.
{"formula": "Rb2SnTe2Se", "space_group": "P-1", "property": "orbital make-up of the electronic states", "method": {"name": "r²SCAN+rVV10, with Löwdin's projections of the states", "program": "our DFT code", "known_error": "In our tests on 61 crystals, our DFT code and VASP agreed within 0.05 eV on a centre and 1 point on a share nine times in ten, but another choice of orbitals often changes a share by 10 to 60% of itself, and typically moves a centre by 0.1 eV, or by 0.3 for an early metal's d and 0.7 for a metal's p."}, "notes": ["Our DFT code projects the states on free atoms' orbitals, made orthogonal by Löwdin's method, and our own script averages over energy, so counts and shares are approximate.", "A shell's centre is the mean energy of the middle 80% of its filled states, over all its element's atoms, and its marks are the means around their 10% and 90% points. Its count includes its share of the bonds, so a formally empty shell has one too.", "Energies are from the valence-band top, and states are counted down to −17 eV. A shell may have gaps between its marks, so its centre is a mean and needn't be a level. Weight in a distant band can pull a mark far out, and the centre too.", "The shares of the highest filled and the lowest empty state are means over any states that are degenerate with them. Those within 0.3 eV can differ, since a flatter band nearby can outweigh that state.", "The rest of the states lies in shells that aren't named, such as most elements' outer s, or in no orbital, as between the atoms. Most metals' empty p shells aren't projected on, so their neighbours' counts and shares take in part of that weight.", "These states are calculated without spin–orbit coupling, which would split Rb 4p, Se 4p, Sn 5p and Te 5p.", "The remaining notes are on the crystal's structure and ground state.", "The gap in r²SCAN+rVV10 is typically 20 to 30% too narrow, by our tests.", "With spin–orbit coupling a gap in r²SCAN+rVV10 is usually too narrow, so it needn't be nearer the real one than the gap without."], "structure": {"cell": {"a": 7.408, "b": 8.198, "c": 9.248, "alpha": 75.58, "beta": 72.36, "gamma": 67.53}, "sites": [["Rb", "2i", 0.0967, 0.1849, 0.1359], ["Rb", "2i", 0.3529, 0.5486, 0.3248], ["Sn", "2i", 0.3663, 0.054, 0.6861], ["Te", "2i", 0.1465, 0.3927, 0.7271], ["Te", "2i", 0.3857, 0.7929, 0.9294], ["Se", "2i", 0.2763, 0.9514, 0.4768]], "relaxed_in": "r²SCAN+rVV10", "starting_structure": "a calculated one from the Open Quantum Materials Database"}, "values": {"filled_shells": {"Rb 4p": {"electrons_per_atom": 6.0, "centre_eV": -10.61, "lower_mark_eV": -10.8, "upper_mark_eV": -10.3}, "Sn 5s": {"electrons_per_atom": 1.3, "centre_eV": -7.5, "lower_mark_eV": -12.2, "upper_mark_eV": -5.8}, "Sn 5p": {"electrons_per_atom": 2.2, "centre_eV": null, "lower_mark_eV": null, "upper_mark_eV": -1.8}, "Te 5s": {"electrons_per_atom": 1.8, "centre_eV": -9.68, "lower_mark_eV": -10.8, "upper_mark_eV": -6.5}, "Te 5p": {"electrons_per_atom": 4.8, "centre_eV": -0.86, "lower_mark_eV": -3.0, "upper_mark_eV": -0.2}, "Se 4p": {"electrons_per_atom": 4.7, "centre_eV": -2.03, "lower_mark_eV": -4.7, "upper_mark_eV": -0.6}}, "shares_within_0.3_eV_of_the_valence_band_top_percent": {"Te 5p": 89, "Se 4p": 7, "Sn 5p": 1, "the rest": 3}, "shares_within_0.3_eV_of_the_conduction_band_bottom_percent": {"Te 5p": 31, "Sn 5s": 30, "Se 4p": 24, "Sn 5p": 3, "Te 5s": 1, "the rest": 10}, "shares_of_the_highest_filled_state_percent": {"Te 5p": 88, "Se 4p": 9, "Sn 5p": 1, "the rest": 2}, "shares_of_the_lowest_empty_state_percent": {"Sn 5s": 31, "Se 4p": 25, "Te 5p": 24, "Sn 5p": 6, "Te 5s": 1, "the rest": 15}}, "ground_state": {"method": "r²SCAN+rVV10", "program": "our DFT code", "energy_above_hull_meV_per_atom": 15, "magnetic_order": "none"}, "notes_on_the_results": {"notes": ["Part of Sn 5p lies far down, among the s bands, which pull its lower mark down to −11.2 eV, and can pull its centre too, which comes out at −4.15 eV, so neither is given as a value.", "The highest energy at which Rb 4p holds most of the states is −10.49 eV, and the next band begins 0.25 eV above that."]}, "run_times": {"this_property": ["Our DFT code, r²SCAN+rVV10 single point with density of states (12 atoms, 48 k-points, 504-point k-mesh for the density of states): 2.1 min on 16 vCPUs (Intel Xeon)."]}}